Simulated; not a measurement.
{"material": "amorphous Ta₁O₁.₈₂N₀.₄₅ on Ga₂AsP", "family": "amorphous insulators on silicon, germanium and other cubic channels", "design": {"channel": "Ga2AsP", "host": "Ta", "guest": null, "share": 0.1, "nitrogen": 0.2}, "what": "one periodic stack of amorphous Ta₁O₁.₈₂N₀.₄₅ and Ga₂AsP(001), with two interfaces", "formula": "Ga48Ta37As20N19O76P20", "method": "A stack is periodic, with two abrupt interfaces on Ga₂AsP(001), and has no native oxide, interlayer, hydrogen or fixed charge. Both of the channel's faces end in Ga. The insulator has just enough extra anions to take the electrons of the faces' cut bonds. The channel is an unstrained, ordered cell of eight atoms, and not a random alloy. The insulator was melted and quenched between the faces by the learned potential PET-MAD, with every mass set to 25 u, under restraints that keep the channel whole, its back bonds free of anions, the anions apart and the film unpolarised. Then r²SCAN relaxed it for up to about eight steps at one k-point, with the channel's inner planes held, and lined up the two sides by the potentials at their atoms. The insulator's edges are medians over 6 cells of the glass alone, which PET-MAD quenched and r²SCAN relaxed. They are from PBE0 with 1/ε∞ of exact exchange, in one snapshot of PET-MAD's zero-point and 300 K vibrations. The channel's edges are HSE06's at r²SCAN's lattice, with the valence edge raised as spin–orbit coupling raises r²SCAN's. The code is our DFT code, but for the channel's lattice and spin–orbit shift and the glass's ε∞, which are VASP's.", "check_against_measurements": {"summary": "This method failed its check, against internal photoemission from one group on 12 channels and photoemission from seven groups on silicon. Between channels, a change in the insulator's conduction edge over the channel's valence edge was 0.68 eV off (root mean square), where 0.5 was allowed and predicting no change gives 0.70. A change of insulator was 0.69 eV off for electrons, against 0.64, and 0.87 for holes, against 0.92. Without silica, both were about twice as far off as predicting no change. Against internal photoemission, the conduction edges of insulators other than silica lay 0.5 eV too low on silicon, on average, and 0.5 eV too high on germanium. Barriers for holes were 0.7 eV too high on average, and Al₂O₃'s and HfO₂'s on silicon 0.9 to 2.3 eV too high. Nine of the alloy channels weren't compared, SiGe among them. The channel's gap, which the barrier for electrons subtracts, is unchecked, as are the density, the permittivity and the bonds.", "properties": {}}, "caveats": ["The potential feels no long-range field, and it sets where the ions near the interface end up, and so the interface's dipole. Melting eight pairs again in r²SCAN moved their mean barriers by up to 0.7 eV, and the standard errors leave that out.", "A stack has a gap if r²SCAN gives it over 0.3 eV at its one k-point. The others are averaged in, and the mean is unsound if they are the majority.", "By our own rule, a cell is partly crystallised if its cations' strongest Bragg peak is over half a perfect crystal's. Glassy ones have 0.15 to 0.4 of it, and some lie between.", "The hybrid's gaps of these glasses can miss those of real films by about 2 eV either way. Silica's is 9.9 eV against a measured 8.9 (Afanas'ev and Stesmans, 2000)."], "this_stack": {"electron_barrier_ev": 0.338, "hole_barrier_ev": 2.022, "r2scan_gap_at_one_k_point_ev": 1.588}, "mean_of_all_stacks": {"electron_barrier_ev": 0.449, "hole_barrier_ev": 1.912, "percent_with_a_gap": 100.0}, "partly_crystallised": false, "strongest_bragg_peak_of_the_cations": 0.286, "mean_atom_of_the_channel_faces": {"bonds_to_insulator_anions": 2.0, "bonds_to_insulator_cations": 0.188, "bonds_along_the_face": 0.0, "share_with_under_four_bonds": 0.062}, "largest_force_left_ev_angstrom": 0.045, "quench_ps": 13.8, "structure_from_learned_potential": {"lattice_angstrom": [[11.115, 0.0, 0.0], [0.0, 11.115, 0.0], [0.0, 0.0, 31.324]], "sites_fractional": [["Ga", 1.0, 0.9985, 0.4499], ["Ga", 0.2869, 0.2892, 0.4523], ["Ga", 0.005, 0.5079, 0.4391], ["Ga", 0.2115, 0.7242, 0.4504], ["Ga", 0.49, 0.994, 0.4394], ["Ga", 0.784, 0.2833, 0.4358], ["Ga", 0.4949, 0.4884, 0.4244], ["Ga", 0.6887, 0.7006, 0.4446], ["P", 0.1361, 0.376, 0.4022], ["As", 0.3636, 0.1309, 0.4011], ["P", 0.1193, 0.8736, 0.4043], ["As", 0.3595, 0.6363, 0.3982], ["P", 0.6333, 0.3662, 0.3911], ["As", 0.8849, 0.1212, 0.4006], ["P", 0.6246, 0.8707, 0.401], ["As", 0.8624, 0.6296, 0.3997], ["Ga", 0.0145, 0.2521, 0.3563], ["Ga", 0.2412, 0.9999, 0.3567], ["Ga", 0.9986, 0.7508, 0.3566], ["Ga", 0.2438, 0.501, 0.3546], ["Ga", 0.4996, 0.2414, 0.3537], ["Ga", 0.7461, 0.9959, 0.3561], ["Ga", 0.5016, 0.7531, 0.3552], ["Ga", 0.7496, 0.5035, 0.3523], ["P", 0.125, 0.125, 0.3105], ["As", 0.375, 0.375, 0.3105], ["P", 0.125, 0.625, 0.3105], ["As", 0.375, 0.875, 0.3105], ["P", 0.625, 0.125, 0.3105], ["As", 0.875, 0.375, 0.3105], ["P", 0.625, 0.625, 0.3105], ["As", 0.875, 0.875, 0.3105], ["Ga", 0.0044, 0.0, 0.2661], ["Ga", 0.2456, 0.25, 0.2661], ["Ga", 0.0044, 0.5, 0.2661], ["Ga", 0.2456, 0.75, 0.2661], ["Ga", 0.5044, 0.0, 0.2661], ["Ga", 0.7456, 0.25, 0.2661], ["Ga", 0.5044, 0.5, 0.2661], ["Ga", 0.7456, 0.75, 0.2661], ["P", 0.125, 0.375, 0.2218], ["As", 0.375, 0.125, 0.2218], ["P", 0.125, 0.875, 0.2218], ["As", 0.375, 0.625, 0.2218], ["P", 0.625, 0.375, 0.2218], ["As", 0.875, 0.125, 0.2218], ["P", 0.625, 0.875, 0.2218], ["As", 0.875, 0.625, 0.2218], ["Ga", 0.0044, 0.25, 0.1774], ["Ga", 0.2456, 0.0, 0.1774], ["Ga", 0.0044, 0.75, 0.1774], ["Ga", 0.2456, 0.5, 0.1774], ["Ga", 0.5044, 0.25, 0.1774], ["Ga", 0.7456, 0.0, 0.1774], ["Ga", 0.5044, 0.75, 0.1774], ["Ga", 0.7456, 0.5, 0.1774], ["P", 0.125, 0.125, 0.1331], ["As", 0.375, 0.375, 0.1331], ["P", 0.125, 0.625, 0.1331], ["As", 0.375, 0.875, 0.1331], ["P", 0.625, 0.125, 0.1331], ["As", 0.875, 0.375, 0.1331], ["P", 0.625, 0.625, 0.1331], ["As", 0.875, 0.875, 0.1331], ["Ga", 0.0117, 0.9997, 0.0871], ["Ga", 0.247, 0.2481, 0.0896], ["Ga", 0.9983, 0.5108, 0.0896], ["Ga", 0.2461, 0.7491, 0.0856], ["Ga", 0.5037, 0.0018, 0.0881], ["Ga", 0.7483, 0.2451, 0.0879], ["Ga", 0.5089, 0.5017, 0.0868], ["Ga", 0.7486, 0.7458, 0.0886], ["P", 0.1294, 0.3903, 0.0517], ["As", 0.3653, 0.1177, 0.0448], ["P", 0.1277, 0.8784, 0.0373], ["As", 0.3897, 0.6349, 0.0407], ["P", 0.6308, 0.3694, 0.0415], ["As", 0.8914, 0.1324, 0.0431], ["P", 0.6342, 0.8765, 0.0473], ["As", 0.8708, 0.6241, 0.0389], ["Ga", 0.0099, 0.2868, 0.004], ["Ga", 0.2857, 0.9641, 0.9888], ["Ga", 0.9697, 0.7827, 0.9962], ["Ga", 0.2585, 0.4942, 0.0054], ["Ga", 0.4791, 0.2621, 0.0043], ["Ga", 0.7591, 0.9976, 0.0053], ["Ga", 0.5048, 0.7855, 0.9964], ["Ga", 0.7771, 0.4604, 0.995], ["N", 0.1386, 0.7105, 0.5848], ["O", 0.621, 0.8453, 0.7197], ["N", 0.4582, 0.3213, 0.5431], ["O", 0.5781, 0.3159, 0.8082], ["Ta", 0.6344, 0.6132, 0.9092], ["O", 0.2342, 0.2407, 0.5061], ["O", 0.0003, 0.754, 0.9363], ["O", 0.1748, 0.914, 0.7432], ["N", 0.0733, 0.9415, 0.5869], ["O", 0.3866, 0.2488, 0.8355], ["O", 0.9788, 0.0097, 0.9093], ["O", 0.9947, 0.6092, 0.8219], ["Ta", 0.3823, 0.6668, 0.8274], ["O", 0.2354, 0.2429, 0.6976], ["Ta", 0.5882, 0.2121, 0.5212], ["N", 0.5358, 0.9161, 0.638], ["Ta", 0.5234, 0.5017, 0.5163], ["Ta", 0.782, 0.6737, 0.5473], ["O", 0.6475, 0.4509, 0.8688], ["Ta", 0.8455, 0.8681, 0.907], ["O", 0.4555, 0.2922, 0.7284], ["Ta", 0.4662, 0.2066, 0.7782], ["O", 0.2299, 0.0457, 0.8567], ["O", 0.4691, 0.3959, 0.6523], ["Ta", 0.1648, 0.7089, 0.9233], ["O", 0.2409, 0.6204, 0.876], ["O", 0.4865, 0.5974, 0.8738], ["O", 0.2376, 0.4315, 0.5733], ["O", 0.4188, 0.8742, 0.4701], ["O", 0.1007, 0.4122, 0.6613], ["O", 0.8168, 0.4548, 0.8021], ["O", 0.053, 0.1229, 0.8205], ["O", 0.371, 0.571, 0.5268], ["O", 0.9126, 0.8776, 0.8485], ["O", 0.5475, 0.0699, 0.7575], ["O", 0.6097, 0.6053, 0.5543], ["O", 0.2314, 0.642, 0.7979], ["Ta", 0.3175, 0.9374, 0.8929], ["Ta", 0.1215, 0.8241, 0.6323], ["O", 0.2745, 0.0768, 0.9396], ["O", 0.2647, 0.9079, 0.6413], ["Ta", 0.8366, 0.1451, 0.7343], ["O", 0.4713, 0.0131, 0.8914], ["O", 0.1458, 0.8449, 0.8713], ["Ta", 0.5609, 0.7755, 0.6019], ["N", 0.2622, 0.8359, 0.9419], ["N", 0.7877, 0.2123, 0.7869], ["O", 0.1243, 0.6922, 0.6777], ["O", 0.9469, 0.2399, 0.5389], ["Ta", 0.2834, 0.2524, 0.9355], ["O", 0.5293, 0.1066, 0.4813], ["O", 0.6293, 0.1237, 0.5676], ["O", 0.7386, 0.7563, 0.5972], ["N", 0.9032, 0.3811, 0.9662], ["O", 0.9831, 0.867, 0.6665], ["O", 0.3813, 0.3771, 0.9026], ["Ta", 0.075, 0.8374, 0.5372], ["Ta", 0.875, 0.5962, 0.7741], ["Ta", 0.6361, 0.6978, 0.7492], ["Ta", 0.7088, 0.1382, 0.625], ["Ta", 0.2001, 0.213, 0.8255], ["Ta", 0.8408, 0.3626, 0.5199], ["O", 0.7418, 0.6955, 0.7968], ["O", 0.767, 0.7142, 0.8965], ["O", 0.9571, 0.7497, 0.7543], ["Ta", 0.0099, 0.8833, 0.7265], ["O", 0.8529, 0.515, 0.5478], ["N", 0.3104, 0.194, 0.6168], ["N", 0.8895, 0.3989, 0.4645], ["O", 0.6645, 0.3841, 0.525], ["O", 0.3782, 0.8197, 0.8545], ["Ta", 0.7575, 0.315, 0.8335], ["O", 0.5395, 0.5707, 0.7251], ["O", 0.4201, 0.3861, 0.4631], ["N", 0.3937, 0.7471, 0.579], ["N", 0.2905, 0.1468, 0.7751], ["N", 0.3872, 0.0532, 0.6933], ["Ta", 0.2788, 0.6098, 0.5796], ["Ta", 0.3018, 0.2824, 0.56], ["Ta", 0.4046, 0.8677, 0.5305], ["O", 0.8461, 0.8841, 0.9717], ["O", 0.9455, 0.246, 0.7013], ["O", 0.9396, 0.7427, 0.5395], ["Ta", 0.137, 0.5383, 0.6993], ["O", 0.1859, 0.59, 0.9646], ["O", 0.5573, 0.7185, 0.9456], ["O", 0.7707, 0.6089, 0.7249], ["O", 0.4459, 0.9315, 0.9827], ["N", 0.7232, 0.0857, 0.6887], ["O", 0.3895, 0.4872, 0.8155], ["Ta", 0.4797, 0.4038, 0.8555], ["O", 0.2243, 0.8045, 0.5063], ["O", 0.3078, 0.5808, 0.6372], ["O", 0.0615, 0.4872, 0.8905], ["O", 0.6829, 0.1009, 0.9692], ["O", 0.4963, 0.7145, 0.7872], ["N", 0.535, 0.144, 0.6457], ["O", 0.1503, 0.3764, 0.8101], ["O", 0.3392, 0.3557, 0.9845], ["Ta", 0.9769, 0.0845, 0.5654], ["N", 0.5832, 0.5779, 0.4655], ["Ta", 0.406, 0.2401, 0.668], ["O", 0.4761, 0.2035, 0.9472], ["Ta", 0.3882, 0.0167, 0.6193], ["O", 0.0502, 0.1859, 0.6101], ["N", 0.118, 0.2706, 0.9569], ["Ta", 0.0822, 0.2355, 0.6659], ["O", 0.8934, 0.295, 0.8732], ["O", 0.0197, 0.5216, 0.7405], ["N", 0.0054, 0.988, 0.5086], ["O", 0.7466, 0.2161, 0.4903], ["O", 0.5318, 0.6526, 0.6452], ["Ta", 0.2414, 0.0655, 0.724], ["Ta", 0.1359, 0.5352, 0.8339], ["O", 0.2984, 0.5224, 0.7157], ["Ta", 0.4403, 0.5433, 0.6776], ["N", 0.3653, 0.0125, 0.5589], ["Ta", 0.0007, 0.3499, 0.9174], ["O", 0.5679, 0.8612, 0.546], ["O", 0.658, 0.2094, 0.8781], ["O", 0.6814, 0.5107, 0.9511], ["O", 0.8372, 0.0461, 0.5926], ["N", 0.9161, 0.0053, 0.7489], ["O", 0.1839, 0.2665, 0.8835], ["O", 0.0984, 0.6167, 0.468], ["Ta", 0.5689, 0.0033, 0.6972], ["O", 0.7151, 0.9645, 0.9016], ["Ta", 0.5974, 0.1035, 0.9178], ["O", 0.0998, 0.0713, 0.6873], ["Ta", 0.0472, 0.9788, 0.8578], ["O", 0.7457, 0.7467, 0.4964], ["O", 0.7648, 0.2835, 0.6214]]}, "structure_after_r2scan": {"lattice_angstrom": [[11.115, 0.0, 0.0], [0.0, 11.115, 0.0], [0.0, 0.0, 31.324]], "sites_fractional": [["Ga", 0.9948, 0.9919, 0.449], ["Ga", 0.2823, 0.2855, 0.4527], ["Ga", 0.9992, 0.5076, 0.4415], ["Ga", 0.2088, 0.7223, 0.4505], ["Ga", 0.4832, 0.988, 0.4398], ["Ga", 0.7793, 0.2811, 0.4368], ["Ga", 0.4907, 0.4851, 0.4243], ["Ga", 0.6819, 0.6988, 0.4457], ["P", 0.1325, 0.3772, 0.4036], ["As", 0.3617, 0.1294, 0.4013], ["P", 0.1179, 0.8711, 0.404], ["As", 0.356, 0.6334, 0.3983], ["P", 0.631, 0.3649, 0.3915], ["As", 0.8821, 0.1212, 0.4009], ["P", 0.6214, 0.8692, 0.4018], ["As", 0.858, 0.6286, 0.4011], ["Ga", 0.0134, 0.2518, 0.3566], ["Ga", 0.2397, 0.9988, 0.3564], ["Ga", 0.9962, 0.748, 0.3567], ["Ga", 0.2406, 0.4986, 0.3545], ["Ga", 0.4981, 0.2395, 0.3537], ["Ga", 0.744, 0.9949, 0.3561], ["Ga", 0.5003, 0.7511, 0.3553], ["Ga", 0.7482, 0.5024, 0.3525], ["P", 0.125, 0.125, 0.3105], ["As", 0.375, 0.375, 0.3105], ["P", 0.125, 0.625, 0.3105], ["As", 0.375, 0.875, 0.3105], ["P", 0.625, 0.125, 0.3105], ["As", 0.875, 0.375, 0.3105], ["P", 0.625, 0.625, 0.3105], ["As", 0.875, 0.875, 0.3105], ["Ga", 0.0044, 0.0, 0.2661], ["Ga", 0.2456, 0.25, 0.2661], ["Ga", 0.0044, 0.5, 0.2661], ["Ga", 0.2456, 0.75, 0.2661], ["Ga", 0.5044, 0.0, 0.2661], ["Ga", 0.7456, 0.25, 0.2661], ["Ga", 0.5044, 0.5, 0.2661], ["Ga", 0.7456, 0.75, 0.2661], ["P", 0.125, 0.375, 0.2218], ["As", 0.375, 0.125, 0.2218], ["P", 0.125, 0.875, 0.2218], ["As", 0.375, 0.625, 0.2218], ["P", 0.625, 0.375, 0.2218], ["As", 0.875, 0.125, 0.2218], ["P", 0.625, 0.875, 0.2218], ["As", 0.875, 0.625, 0.2218], ["Ga", 0.0044, 0.25, 0.1774], ["Ga", 0.2456, 0.0, 0.1774], ["Ga", 0.0044, 0.75, 0.1774], ["Ga", 0.2456, 0.5, 0.1774], ["Ga", 0.5044, 0.25, 0.1774], ["Ga", 0.7456, 0.0, 0.1774], ["Ga", 0.5044, 0.75, 0.1774], ["Ga", 0.7456, 0.5, 0.1774], ["P", 0.125, 0.125, 0.1331], ["As", 0.375, 0.375, 0.1331], ["P", 0.125, 0.625, 0.1331], ["As", 0.375, 0.875, 0.1331], ["P", 0.625, 0.125, 0.1331], ["As", 0.875, 0.375, 0.1331], ["P", 0.625, 0.625, 0.1331], ["As", 0.875, 0.875, 0.1331], ["Ga", 0.012, 0.999, 0.0874], ["Ga", 0.2472, 0.2465, 0.09], ["Ga", 0.9983, 0.5102, 0.0897], ["Ga", 0.2463, 0.7475, 0.0858], ["Ga", 0.5048, 0.0007, 0.0885], ["Ga", 0.7487, 0.2441, 0.0881], ["Ga", 0.5095, 0.5008, 0.087], ["Ga", 0.749, 0.7445, 0.0888], ["P", 0.1282, 0.3872, 0.0522], ["As", 0.3651, 0.1152, 0.0451], ["P", 0.1274, 0.8765, 0.0381], ["As", 0.3896, 0.6327, 0.0408], ["P", 0.6301, 0.3678, 0.0419], ["As", 0.8916, 0.1316, 0.0433], ["P", 0.6339, 0.8746, 0.0476], ["As", 0.8702, 0.6221, 0.0389], ["Ga", 0.01, 0.2844, 0.004], ["Ga", 0.2872, 0.9602, 0.9902], ["Ga", 0.9698, 0.7809, 0.9972], ["Ga", 0.2573, 0.4908, 0.0063], ["Ga", 0.4802, 0.2582, 0.0046], ["Ga", 0.7593, 0.9963, 0.0061], ["Ga", 0.505, 0.7823, 0.9969], ["Ga", 0.776, 0.4588, 0.9954], ["N", 0.1276, 0.7011, 0.584], ["O", 0.6117, 0.8376, 0.7195], ["N", 0.4461, 0.3131, 0.5452], ["O", 0.5752, 0.3087, 0.8086], ["Ta", 0.633, 0.6077, 0.9099], ["O", 0.2259, 0.2337, 0.5059], ["O", 0.9988, 0.7502, 0.9375], ["O", 0.1669, 0.9054, 0.7454], ["N", 0.0579, 0.9287, 0.5847], ["O", 0.3844, 0.2426, 0.8359], ["O", 0.9787, 0.0053, 0.9096], ["O", 0.9923, 0.6004, 0.8199], ["Ta", 0.3792, 0.6627, 0.8289], ["O", 0.2291, 0.2317, 0.7003], ["Ta", 0.5769, 0.207, 0.5215], ["N", 0.5231, 0.9086, 0.6387], ["Ta", 0.5112, 0.4956, 0.5152], ["Ta", 0.7673, 0.6632, 0.5486], ["O", 0.6466, 0.4444, 0.8684], ["Ta", 0.8455, 0.8621, 0.9082], ["O", 0.4487, 0.2855, 0.7299], ["Ta", 0.4632, 0.1972, 0.779], ["O", 0.2272, 0.0422, 0.8587], ["O", 0.4588, 0.3879, 0.6535], ["Ta", 0.163, 0.7034, 0.9241], ["O", 0.2388, 0.6154, 0.8767], ["O", 0.4861, 0.5918, 0.874], ["O", 0.2264, 0.4211, 0.5732], ["O", 0.4087, 0.8696, 0.4707], ["O", 0.0954, 0.397, 0.6597], ["O", 0.8136, 0.4468, 0.801], ["O", 0.0519, 0.1182, 0.8211], ["O", 0.3573, 0.5633, 0.526], ["O", 0.9123, 0.8688, 0.8501], ["O", 0.5457, 0.0614, 0.7583], ["O", 0.5946, 0.597, 0.5546], ["O", 0.2286, 0.6412, 0.7991], ["Ta", 0.3151, 0.9332, 0.8946], ["Ta", 0.1093, 0.818, 0.6304], ["O", 0.2732, 0.0728, 0.9409], ["O", 0.2533, 0.8993, 0.6404], ["Ta", 0.8319, 0.1369, 0.7336], ["O", 0.4694, 0.0087, 0.8927], ["O", 0.1464, 0.841, 0.8733], ["Ta", 0.5482, 0.7696, 0.6024], ["N", 0.2609, 0.83, 0.9437], ["N", 0.7853, 0.2042, 0.7869], ["O", 0.1104, 0.6844, 0.6759], ["O", 0.935, 0.2316, 0.5404], ["Ta", 0.2839, 0.2481, 0.9362], ["O", 0.5178, 0.0981, 0.4832], ["O", 0.6162, 0.1214, 0.569], ["O", 0.7248, 0.747, 0.5983], ["N", 0.9031, 0.3808, 0.9665], ["O", 0.9732, 0.8619, 0.6657], ["O", 0.3847, 0.3708, 0.9038], ["Ta", 0.0614, 0.8231, 0.535], ["Ta", 0.8692, 0.5888, 0.7726], ["Ta", 0.6286, 0.689, 0.7484], ["Ta", 0.6995, 0.1327, 0.6255], ["Ta", 0.1982, 0.2089, 0.8265], ["Ta", 0.8291, 0.3547, 0.521], ["O", 0.736, 0.6859, 0.7958], ["O", 0.7674, 0.7083, 0.8991], ["O", 0.9482, 0.7436, 0.753], ["Ta", 0.0045, 0.8766, 0.7255], ["O", 0.8369, 0.5037, 0.5509], ["N", 0.2961, 0.1861, 0.6202], ["N", 0.8843, 0.3962, 0.4669], ["O", 0.6505, 0.3788, 0.5235], ["O", 0.3775, 0.8146, 0.8566], ["Ta", 0.7553, 0.3085, 0.8331], ["O", 0.5294, 0.5618, 0.7254], ["O", 0.417, 0.3827, 0.4642], ["N", 0.3817, 0.7415, 0.5786], ["N", 0.2888, 0.1371, 0.777], ["N", 0.3793, 0.0395, 0.6952], ["Ta", 0.2673, 0.6011, 0.5784], ["Ta", 0.2898, 0.2715, 0.5605], ["Ta", 0.3936, 0.8654, 0.5311], ["O", 0.8464, 0.8819, 0.9729], ["O", 0.9441, 0.2314, 0.6999], ["O", 0.9262, 0.7288, 0.5403], ["Ta", 0.1271, 0.5291, 0.6959], ["O", 0.182, 0.5865, 0.9661], ["O", 0.5562, 0.7119, 0.9465], ["O", 0.7623, 0.598, 0.724], ["O", 0.4477, 0.9286, 0.9827], ["N", 0.7159, 0.0782, 0.6889], ["O", 0.3814, 0.4821, 0.8177], ["Ta", 0.4782, 0.398, 0.8557], ["O", 0.2167, 0.7995, 0.5071], ["O", 0.2959, 0.5708, 0.6364], ["O", 0.0597, 0.4853, 0.8907], ["O", 0.6814, 0.0994, 0.9704], ["O", 0.4929, 0.7076, 0.788], ["N", 0.5241, 0.1346, 0.6478], ["O", 0.1476, 0.3705, 0.8102], ["O", 0.3363, 0.3504, 0.9853], ["Ta", 0.9627, 0.073, 0.5641], ["N", 0.5752, 0.5759, 0.4662], ["Ta", 0.3973, 0.2338, 0.6701], ["O", 0.4753, 0.1981, 0.9481], ["Ta", 0.3759, 0.0121, 0.6201], ["O", 0.0435, 0.1688, 0.6088], ["N", 0.1161, 0.2662, 0.9566], ["Ta", 0.0809, 0.2206, 0.6641], ["O", 0.8905, 0.2919, 0.8731], ["O", 0.0114, 0.5145, 0.7376], ["N", 0.991, 0.9763, 0.508], ["O", 0.7366, 0.2104, 0.4908], ["O", 0.5172, 0.6482, 0.646], ["Ta", 0.2353, 0.0557, 0.7261], ["Ta", 0.1339, 0.5301, 0.8337], ["O", 0.2859, 0.5175, 0.7157], ["Ta", 0.4283, 0.5366, 0.6782], ["N", 0.3515, 0.0104, 0.5601], ["Ta", 0.9986, 0.3472, 0.9174], ["O", 0.5557, 0.8598, 0.5475], ["O", 0.6575, 0.202, 0.8783], ["O", 0.6766, 0.5022, 0.9513], ["O", 0.824, 0.0384, 0.593], ["N", 0.9114, 0.9981, 0.7495], ["O", 0.1862, 0.2653, 0.8841], ["O", 0.0901, 0.6215, 0.4701], ["Ta", 0.5607, 0.9947, 0.6974], ["O", 0.7141, 0.9583, 0.9036], ["Ta", 0.5974, 0.0974, 0.9185], ["O", 0.0975, 0.0577, 0.6871], ["Ta", 0.0454, 0.9731, 0.8579], ["O", 0.7312, 0.7421, 0.4989], ["O", 0.7559, 0.2775, 0.6231]]}, "definitions": "The barrier for holes is the channel's valence edge less the insulator's, and that for electrons is the insulator's conduction edge less the channel's. By our own rule, the glass's valence edge passes over one filled level for every 20 anions, which in oxides usually puts it 0.2 to 0.7 eV under the highest, and with nitrogen can put it further. Its conduction edge passes over up to as many empty levels that are spread over fewer than ten atoms.", "run_times": ["r²SCAN and HSE06 on the channel's crystal in our DFT code (8 atoms): 49 s on 16 vCPUs (AMD EPYC).", "melt, quench and vibrations of the glass with PET-MAD, 6 runs (98 atoms): 875 to 1,927 s each on 4 vCPUs (AMD EPYC, Intel Xeon).", "r²SCAN relaxation of the glass in our DFT code, 6 runs (98 atoms): 231 to 606 s each on 16 vCPUs (AMD EPYC, Intel Xeon).", "levels of the glass in our DFT code, once with HSE06 and twice with dielectric-dependent PBE0, 6 runs (98 atoms): 158 to 317 s each on 16 vCPUs (AMD EPYC).", "melt and quench of the insulator on the channel with PET-MAD, 10 runs (220 atoms): 683 to 1,591 s each on 16 vCPUs (AMD EPYC, Intel Xeon).", "r²SCAN relaxation of the stack in our DFT code, 10 runs (220 atoms): 181 to 378 s each on 16 vCPUs (AMD EPYC, Intel Xeon)."]}